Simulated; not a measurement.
{"property": "capture of carriers at a defect's level", "host": "wurtzite GaN", "formula": "GaN", "space_group": "P6_3mc", "defect": "Ti on a site of Ga", "symbol": "Ti_Ga", "level": "(+1/0)", "series": ["Capture at the levels of Ti_Ga in wurtzite GaN", "Capture at the (+1/0) level of Ti_Ga in wurtzite GaN, alone and with a neighbouring defect", "Capture at the (+1/0) level of defects on a site of Ga in wurtzite GaN", "Capture at the (+1/0) level of Ti on a cation's site, in several hosts"], "method": "Every value is calculated by DFT, and not measured, in our plane-wave PAW DFT code. Each is under its method's name: the screened hybrid HSE06; DD-r²SCAN, which is r²SCAN with a share of 1/ε∞ = 0.184 of unscreened exact exchange; the middle-range hybrid HISS; or plain r²SCAN, whose gap is too narrow. The cell has 156 sites, on r²SCAN's lattice, with one mean-value k-point and smooth cutoffs centred on 480 eV (HSE06 and HISS) and 510 eV (DD-r²SCAN and r²SCAN). Each charge's start came from a search of many sites, shapes and spins in r²SCAN and HSE06. HSE06 relaxed those starts. To find two states that a downhill path joins, one charge's structure is then given the other charge and relaxed. Each method relaxed both states at those spins, and followed each along the line through the minima, with closed shells kept unpolarised. Lower electronic states were searched for at both minima's structures, and not at the other points. The points take a looser SCF tolerance than the default, which moved a test's energy by under 0.2 meV. Where the carrier leaves its orbital on the defect, the difference of the two curves is extended as a straight line. Levels have Kumagai and Oba's correction (Phys. Rev. B 89, 195205), and count from that method's own band edges. The ions beyond the cell are added, as a second vibration that a point charge displaces, to the relaxation energies, Huang–Rhys factors, light, barriers and cross-sections. Cross-sections follow Alkauskas, Yan and Van de Walle (Phys. Rev. B 90, 075202), on each method's anharmonic curves. All take HSE06's electron–phonon coupling with the bands within 26 meV of the edge, uncorrected for the cell's charge, and a point charge's Sommerfeld factor at HSE06's harmonic mean mass. That analysis is by our own code. There is no spin–orbit coupling, dispersion term, vibrational entropy or narrowing of the gap by vibrations.", "lab_check": {"result": "This kind missed most of the marks that were set before it was compared with measurements. Only its levels passed. The figures are HSE06's, mostly for Si, Ge and GaN, and no gate oxide or silicon nitride was checked.", "levels": "Passed in HSE06 and DD-r²SCAN, and missed in the other two. 55 of 57 were found, and missed by 0.13 eV on average (10% of the gap), and by up to 0.67. DD-r²SCAN's missed by 0.13, HISS's by 0.18 and r²SCAN's by 0.28. Differences within a host missed by 0.14 eV, which is 90% of their mean size, though those over 0.2 eV had the right sign in 93% of pairs. The only three in oxides (Ga₂O₃ and ZnO) were all about 0.4 eV too shallow (34 to 71% of their depth). HSE06's gaps of GaN and AlN are 8% too narrow, and the other hybrids' 5 to 16% too wide. Oxides' gaps may be further off.", "relaxation_energies": "Missed. 20 were too large by 0.17 eV on average (53% of the measured mean), as an offset and not a factor, and the other hybrids' were larger still. In GaN about 0.07 eV of that comes from how the measured ones are defined. Changes within a host were good to 28%, and those over 0.1 eV had the right sign in 96% of pairs. Ten phonon energies were 37% too low, largely as they leave out the ions beyond the cell.", "light": "Missed. All 16 energies were too low, by 0.45 eV on average (17%; DD-r²SCAN's missed by 12% and HISS's by 11%) and by up to 1.3 in ZnO, though changes over 0.2 eV within a host all had the right sign. Ten widths in GaN were within 11% on average, but their order was unreliable.", "cross_sections": "Missed badly. 30 of 44 got a value. The 16 that release under three times their relaxation energy were off by a median factor of 10, and by up to 10⁵. The other 14 were off by a median factor of about 6,000, and by up to 10¹⁰ or more, nearly all too low, as were all 7 at attractive centres.", "barriers": "Missed. The cross-sections' own had a value for only 11, which missed by 0.02 eV on average, or as much as their size. Of the 16 classical barriers on the curves, 8 were under 0.1 eV, and the rest were 0.12 to 2.3 eV. So a high barrier or a small cross-section here doesn't show that the real capture is slow."}, "known_error": "A random sample, of 69 levels of 25 defects, was repeated in HSE06 in a cell about twice as large, at one k-point. In gaps over 2 eV the levels moved by 0.3% of the gap on average, the relaxation energies by 1.5% of their mean and the barriers by 5% of theirs. In narrower gaps those were 1.3%, 7% and 27%, the last mostly in a few cases. Cross-sections typically moved under twofold, but at worst by over 10⁵ (in Ge). By the later, fuller set of those repeats, about one in nine distances between the minima, and one in seven Huang–Rhys factors, moved by 10% or more. Searching 26 crossings in all coordinates changed their barriers by about 20% of their mean, and lowered 5 by over 0.1 eV. In a small cell, VASP's HSE06 repeated 172 sums of the two relaxation energies to 0.3% of their mean in the wider gaps, and to 0.5% in the narrower. In one more it ended in another electronic state, and was 55% higher. A barrier that rests on an extended curve is rough. Searching 47 defects again, with three times the random moves, found a state that was over 0.1 eV lower at 5 of their 154 stable charges (3%), all in oxides.", "definitions": "Q is the mass-weighted distance along the straight line from the higher charge's minimum (x = 0) to the lower's (x = 1). A charge's relaxation energy is its energy at the other's structure above its own minimum. Its phonon energy is from the cell's curvature along Q about that minimum, and its Huang–Rhys factor counts the phonons in its relaxation. A barrier on the curves is the least classical energy at which the two states meet, with the carrier at its band's edge. Tunnelling or a crossing off the line can make a real activation energy far lower, and a repulsive centre's field adds to it. Marcus's is (released − λ)²/4λ, for the mean relaxation energy λ, where the two are within twofold. A capture is inverted if it releases more than the final charge's relaxation energy. Light's energies are vertical ones, between the level and that band's edge. They're given where they lie in the gap and both charges keep the carrier on the defect, and don't show that it glows. A width is at half height, for a Gaussian. It takes one vibration along the line for all those in the cell, and so is narrower than they would give wherever soft and stiff ones both take part. A cross-section is for direct capture by many phonons alone, into one final structure, and is the coefficient over √(3kT/m), with the density-of-states mass. It leaves out capture through excited or hydrogen-like states, other vibrations, Auger capture and light, so a real one can be far larger. The carrier is taken to be in its band, though many oxides trap holes by themselves. A host's atom between the sites, with an empty site beside it, has sometimes just swung aside by about 1 Å, with its bonds whole. A small v is a vacancy.", "notes_with_values_in_HSE06_unless_they_name_another_method": ["Some of these results are doubtful; see the notes after them."], "band_gap_eV": {"HSE06": 3.21, "DD-r²SCAN": 3.69, "HISS": 4.06, "r²SCAN": 2.36}, "level_above_valence_band_eV": {"HSE06": 2.96, "DD-r²SCAN": 3.14, "HISS": 2.96, "r²SCAN": 2.66}, "distance_between_the_minima_u½Å": {"HSE06": 1.11, "DD-r²SCAN": 1.13, "HISS": 1.15, "r²SCAN": 1.1}, "longest_move_of_an_atom_Å": {"HSE06": 0.1, "DD-r²SCAN": 0.1, "HISS": 0.11, "r²SCAN": 0.1}, "part_of_each_relaxation_energy_from_ions_beyond_the_cell_eV": 0.14, "states": [{"charge": 1, "net_spin_μB": 0, "structure_in_HSE06": "One Ti lies on a 4-fold site of Ga, with 4 N at 1.92 Å.", "relaxation_energy_eV": {"HSE06": 0.72, "DD-r²SCAN": 0.74, "HISS": 0.82, "r²SCAN": 0.62}, "phonon_energy_meV": {"HSE06": 65, "DD-r²SCAN": 65, "HISS": 68, "r²SCAN": 60}, "Huang_Rhys_factor": {"HSE06": 10.0, "DD-r²SCAN": 11.0, "HISS": 11.0, "r²SCAN": 9.6}}, {"charge": 0, "net_spin_μB": 1, "structure_in_HSE06": "One Ti lies on a 4-fold site of Ga, with 4 N at 1.99 to 2.04 Å.", "relaxation_is_a_rough_one_from_an_extended_curve_in": "r²SCAN", "relaxation_energy_eV": {"HSE06": 0.7, "DD-r²SCAN": 0.72, "HISS": 0.81, "r²SCAN": 0.48}, "phonon_energy_meV": {"HSE06": 60, "DD-r²SCAN": 60, "HISS": 63, "r²SCAN": 53}, "Huang_Rhys_factor": {"HSE06": 11.0, "DD-r²SCAN": 11.0, "HISS": 12.0, "r²SCAN": 7.8}}], "electron_capture": {"reaction": "Ti_Ga(+1) + e⁻ → Ti_Ga(0)", "centre": "attractive", "energy_released_eV": {"HSE06": 0.26, "DD-r²SCAN": 0.55, "HISS": 1.1, "r²SCAN": -0.3}, "barrier_on_the_curves_eV": {"HSE06": 0.07, "DD-r²SCAN": 0.01, "HISS": 0.03}, "Marcus's_barrier_eV": {"HSE06": 0.07, "DD-r²SCAN": 0.01, "HISS": 0.03, "r²SCAN": 0.33}, "emitted_light_eV": {"HISS": 0.29}, "absorbed_light_that_frees_the_carrier_eV": {"HSE06": 0.97, "DD-r²SCAN": 1.29, "HISS": 1.92, "r²SCAN": 0.32}, "doubts_on_the_cross_section": "The coupling along the line is very weak, as it is where symmetry forbids it, so other vibrations, or a band just past the edge, may carry the capture. With the coupling at Ti_Ga(+1) instead, HSE06 gives 7.6e-20 cm². An attractive centre often captures much faster through its hydrogen-like states.", "direct_multiphonon_cross_section_at_300_K_cm²": {"HSE06": 2.4e-18, "DD-r²SCAN": 2.1e-17, "HISS": 2e-17, "r²SCAN": 1.6e-23}, "its_range_among_the_hybrids_in_decades": 0.9, "in_HSE06": {"coupling_eV_per_u½Å": 0.0017, "coupling_taken_at": "Ti_Ga(0)", "Sommerfeld_factor_at_300_K": 7.4, "coefficient_at_300_K_cm³_per_s": 6.2e-11, "cross_section_cm²": {"150 K": 3.7e-18, "450 K": 2.1e-18}, "its_activation_energy_near_300_K_eV": -0.01}}, "hole_capture": {"reaction": "Ti_Ga(0) + h⁺ → Ti_Ga(+1)", "centre": "neutral", "energy_released_eV": {"HSE06": 2.96, "DD-r²SCAN": 3.14, "HISS": 2.96, "r²SCAN": 2.66}, "Marcus's_barrier_eV": {"HSE06": 1.79, "DD-r²SCAN": 2.0, "HISS": 1.42, "r²SCAN": 2.03}, "emitted_light_eV": {"HSE06": 2.24, "DD-r²SCAN": 2.4, "HISS": 2.14, "r²SCAN": 2.04}, "its_width_at_0_K_eV": {"HSE06": 0.51, "DD-r²SCAN": 0.52, "HISS": 0.55, "r²SCAN": 0.48}, "absorbed_light_that_frees_the_carrier_eV": {"HISS": 3.77}, "doubts_on_the_cross_section": "In HSE06 the capture releases over three times its relaxation energy, where one vibration gives far too little, and other routes usually take over. The coupling along the line is very weak, as it is where symmetry forbids it, so other vibrations, or a band just past the edge, may carry the capture. The coupling is that of one of several orbitals of nearly the same energy, so the carrier's own may differ.", "direct_multiphonon_cross_section_at_300_K_cm²": {"HSE06": "under 1e-24", "DD-r²SCAN": "under 1e-24", "HISS": "under 1e-24", "r²SCAN": "under 1e-24"}, "in_HSE06": {"coupling_eV_per_u½Å": 0.0028, "coupling_taken_at": "Ti_Ga(+1)", "Sommerfeld_factor_at_300_K": 1.0}}, "agreement_between_methods": {"the_level_lies": {"in the gap's upper half": "HSE06, DD-r²SCAN and HISS", "outside the gap": "r²SCAN"}, "the_lower_barrier_on_the_curves_is": {"the electron's": "HSE06, DD-r²SCAN, HISS and r²SCAN"}, "the_electron's_capture_is": {"not inverted": "HSE06, DD-r²SCAN and r²SCAN", "inverted": "HISS"}, "the_hole's_capture_is": {"inverted": "HSE06, DD-r²SCAN, HISS and r²SCAN"}, "range_of_λ_among_the_hybrids_as_percent_of_its_mean": 14}, "atoms_in_HSE06": {"orbital_that_takes_the_carrier": "By Löwdin's projections at x = 0.5 and one k-point, which can make like atoms differ, it has 82% on Ti1 (mostly d), and 1% on the half of the atoms that is furthest from the defect.", "bonds_and_near_distances_that_change_most_Å_from_+1_to_0": ["N4–Ti1 1.923 → 2.039", "N3–Ti1 1.919 → 2.007", "N2–Ti1 1.919 → 2.007", "N1–Ti1 1.919 → 1.987", "Ga1–N3 1.994 → 1.943", "Ga2–N2 1.994 → 1.943"], "columns": "atom | place at x = 0, in Å from the defect's middle | move to x = 1, in Å | moments at x = 0 and 1, in μB | Bader charges likewise", "nearest_atoms": ["Ti1 | 0.00 0.00 0.00 | 0.02 -0.01 -0.04 | 0.00 0.84 | 2.12 1.86", "N1 | 1.58 -0.91 -0.61 | 0.09 -0.05 -0.01 | 0.00 0.01 | -1.68 -1.72", "N2 | 0.00 1.82 -0.61 | -0.02 0.08 -0.04 | 0.00 0.01 | -1.68 -1.72", "N3 | -1.58 -0.91 -0.61 | -0.08 -0.02 -0.04 | 0.00 0.01 | -1.68 -1.72", "N4 | 0.00 0.00 1.92 | 0.01 -0.01 0.08 | 0.00 0.02 | -1.67 -1.72", "Ga1 | -1.60 -0.92 -2.60 | -0.01 -0.01 0.01 | 0.00 0.01 | 1.69 1.68", "Ga2 | 0.00 1.85 -2.60 | 0.00 0.02 0.02 | 0.00 0.01 | 1.69 1.68"]}, "curves_in_HSE06": {"columns": "x | Q in u½Å | the cell's energy in eV above its own minimum, of Ti_Ga(+1) | of Ti_Ga(0). Brackets mark a point that the curve leaves out, as one charge's electrons are changing their state there or before it, and a dash one that wasn't obtained.", "points": ["-1.90 | -2.11 | 2.618 | –", "-1.43 | -1.58 | 1.416 | –", "-0.96 | -1.06 | 0.615 | –", "-0.48 | -0.54 | 0.150 | (0.877)", "0.00 | 0.00 | 0.000 | 0.555", "0.25 | 0.28 | 0.038 | 0.309", "0.50 | 0.56 | 0.149 | 0.136", "0.75 | 0.83 | 0.329 | 0.034", "1.00 | 1.11 | 0.574 | 0.000", "1.51 | 1.68 | 1.258 | 0.134", "2.08 | 2.31 | 2.294 | 0.589", "2.68 | 2.98 | 3.652 | 1.388", "3.33 | 3.70 | 5.385 | 2.585"]}, "host_crystal": {"primitive_cell_Å": ["3.1839 0.0000 0.0000", "-1.5920 2.7574 0.0000", "0.0000 0.0000 5.1846"], "supercell_matrix": [[3, -1, 1], [-2, -3, 2], [1, -2, -2]], "nearest_image_Å": 12.6, "means_over_directions_in_r²SCAN": {"optical_permittivity": 5.43, "static_permittivity": 9.95, "mean_longitudinal_optical_phonon_meV": 91}, "masses_of_one_band_and_valley_in_HSE06": {"electron": {"density_of_states": 0.2, "harmonic_mean": 0.2}, "hole": {"density_of_states": 1.4, "harmonic_mean": 0.51}}}, "notes_on_the_results": {"notes_with_values_in_HSE06_unless_they_name_another_method": ["In r²SCAN the level lies outside the gap, so one of the two charges would give up its carrier to a band."]}, "run_times": ["HSE06 relaxation and search for lower electronic states in our DFT code, 3 runs (156 atoms): 17 to 33 s each on one H200.", "HSE06 in our DFT code: both charges' relaxations, the points of both curves, and the searches for lower electronic states (156 atoms): 187 s on one H100.", "HSE06 relaxation of the perfect supercell, and band edges in the primitive cell, in our DFT code (156 atoms): 19 s on one H200.", "HSE06 electron–phonon couplings with the band edges in our DFT code (156 atoms): 118 s on one H200.", "DD-r²SCAN in our DFT code: both charges' relaxations, the points of both curves, and the searches for lower electronic states (156 atoms): 217 s on one H200.", "DD-r²SCAN relaxation of the perfect supercell, and band edges in the primitive cell, in our DFT code (156 atoms): 17 s on one H200.", "HISS in our DFT code: both charges' relaxations, the points of both curves, and the searches for lower electronic states (156 atoms): 271 s on one H200.", "HISS relaxation of the perfect supercell, and band edges in the primitive cell, in our DFT code (156 atoms): 28 s on one H200.", "r²SCAN in our DFT code: both charges' relaxations, the points of both curves, and the searches for lower electronic states (156 atoms): 794 s on 32 vCPUs (Intel Xeon).", "r²SCAN relaxation of the perfect supercell, and band edges in the primitive cell, in our DFT code (156 atoms): 12 s on one H200."]}